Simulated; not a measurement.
{"formula": "Mg2Ir2Si", "space_group": "Immm", "property": "plasma frequency and Fermi velocity", "method": {"name": "r²SCAN", "program": "The DFT code and BoltzTraP2 26.3.1", "known_error": "In our tests on 28 metals, its plasma frequencies missed the measured ones by 13% in the median and were mostly too high, most of all in the magnets Fe and FeSn, at 1.7 and 2.6 times the measured."}, "notes": ["BoltzTraP2 interpolated the bands from 372 irreducible k-points. The sums over the Fermi surface are at 300 K, without spin–orbit coupling. The plasma frequency is Drude's, unscreened. All electrons are taken to have one mean free path λ, which isn't calculated. Correlations that make electrons heavier are left out."], "values": {"plasma_frequency_eV": 5.7, "rms_fermi_velocity_1e5_m_per_s": 7.52, "resistivity_times_mean_free_path_1e-16_ohm_m2": 12.2, "lowest_plasma_frequency_eV": 4.73, "highest_plasma_frequency_eV": 7.13, "resistivity_times_mean_free_path_along_best_axis_1e-16_ohm_m2": 8.49, "resistivity_times_mean_free_path_along_worst_axis_1e-16_ohm_m2": 16.9}, "structure": {"cell": {"a": 3.659, "b": 5.501, "c": 8.225}, "sites": [["Mg", "4i", 0, 0, 0.2955], ["Ir", "4g", 0, 0.2619, 0], ["Si", "2b", 0, 0.5, 0.5]], "relaxed_in": "r²SCAN", "starting_structure": "a calculated one from the Alexandria database"}, "ground_state": {"method": "r²SCAN", "program": "dft", "energy_above_hull_meV_per_atom": 12, "magnetic_order": "none"}, "notes_on_the_results": {"notes": ["The plasma frequency is 7.13 eV along a, 4.92 along b and 4.73 along c, with a root mean square of 5.70. On their own k-mesh, these sums have 0.36 states per eV and atom at the Fermi level.", "The resistivity times λ is 8.49 × 10⁻¹⁶ Ω m² along a, 14.3 along b and 16.9 along c, with a harmonic mean of 12.2.", "The remaining notes are on the crystal's structure and ground state.", "The crystal lies 12 meV per atom above another structure of this formula, one from our own calculations in space group C2/m."]}, "run_times": {"this_property": ["r²SCAN single point with band energies, 3 runs (5 atoms, 576 k-points): from 11 s (bands at 144 k-points) to 16 s (bands at 372 k-points) on 4 vCPUs (AMD EPYC), summing to 40 s.", "BoltzTraP2, band interpolation and Boltzmann transport, 2 runs (5 atoms, 4 bands): 12 s (144 irreducible k-points) and 12 s (372 irreducible k-points) on 4 vCPUs (Intel Xeon).", "Together these used 4.3 vCPU-minutes."]}}